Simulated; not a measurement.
{"formula": "Nb2IrAu", "space_group": "P4/mmm", "property": "electric field gradients and quadrupole couplings", "method": {"name": "r²SCAN", "program": "dft", "known_error": "These runs use's own PAW data, which differ from the ground state's."}, "notes": ["The gradients are for atoms at rest. Vzz is the tensor's principal value of largest size. A coupling is the size of eQVzz/h, for the isotope's tabulated quadrupole moment Q (Stone, IAEA, INDC(NDS)-0833, 2021).", "Spin–orbit coupling is left out, which can move the gradients at and beside Ir and Au. In our tests it moved some heavy elements' by next to nothing, and Bi's in Bi₂Se₃ by over half."], "caution": "Some of these results are doubtful; see the notes after them.", "values": {"sites": {"Nb": {"Vzz_1e21_V_per_m2": 0.13, "asymmetry": 0.0, "isotope": "93Nb", "quadrupole_coupling_size_MHz": 0.97, "highest_NQR_line_MHz": 0.162}, "Ir": {"Vzz_1e21_V_per_m2": 0.26, "asymmetry": 0.0, "isotope": "191Ir", "quadrupole_coupling_size_MHz": 5.08, "highest_NQR_line_MHz": 2.54}, "Au": {"Vzz_1e21_V_per_m2": -22.8, "asymmetry": 0.0, "Vzz_axis": "along c", "isotope": "197Au", "quadrupole_coupling_size_MHz": 302, "highest_NQR_line_MHz": 151}}}, "structure": {"cell": {"a": 2.838, "c": 8.241}, "sites": [["Nb", "2g", 0, 0, 0.2329], ["Ir", "1c", 0.5, 0.5, 0], ["Au", "1d", 0.5, 0.5, 0.5]], "relaxed_in": "r²SCAN", "starting_structure": "a calculated one from the Alexandria database"}, "ground_state": {"method": "r²SCAN", "program": "dft", "energy_above_hull_meV_per_atom": 8, "magnetic_order": "none"}, "notes_on_the_results": {"notes": ["By Löwdin's projections in the DFT code, Au's d orbitals hold 9.55 electrons, and dxy + dx²−y² − (dxz + dyz)/2 − dz² is +0.04, with z along the axis of Vzz. These counts move charge from anions to cations, so they compare only between sites with like neighbours, and to about 0.03 electron. A positive imbalance makes Vzz more positive, but uneven p orbitals, which aren't counted, often outweigh it.", "The gradient at Au is less sure than the known error says. Those of linear gold(I) were 11 to 38% too small, and those of square-planar gold(III) up to 1.9 mm/s off, most of all where the measured one is near zero.", "The gradient at Ir is less sure than the known error says.", "At Nb and Ir, a coarser mesh of k-points may change the gradient by up to a quarter, or by 0.04 × 10²¹ V/m² where it is small."]}, "run_times": {"this_property": ["r²SCAN single point with electric field gradients (4 atoms, 15,138 k-points): 74 s on 4 vCPUs (Intel Xeon).", "r²SCAN single point with electric field gradients on a coarser k-mesh as a check (4 atoms, 5,600 k-points): 35 s on 4 vCPUs (Intel Xeon).", "r²SCAN single point (4 atoms, 3,240 k-points): 23 s on 4 vCPUs (AMD EPYC).", "Together these used 8.8 vCPU-minutes."]}}